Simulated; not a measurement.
{"formula": "Bi2SbSe3", "space_group": "P-3m1", "property": "Raman spectrum", "method": {"name": "harmonic modes at Γ, from force constants by displacements in r²SCAN+rVV10", "program": "The DFT code, with our own scripts for the modes and their symmetries", "known_error": "In our tests on 8 metals, half of 23 measured Raman lines were met within 2.1%, but three were 13 to 15% off."}, "notes": ["Only a few kinds of bond are examined in naming a mode's motion, so it may also stretch others.", "The lines' areas aren't calculated.", "The k-points can move a metal's low modes far: in our tests a denser mesh raised one by half in one metal, and made a large imaginary one real in another.", "The vibrations are calculated without spin–orbit coupling, which can shift them with such heavy atoms."], "caution": "Some of these results are doubtful; see the notes after them.", "values": {"lines_allowed_by_symmetry": 12, "strongest_line_cm-1": null, "strongest_line_percent_of_area": null, "strongest_line_efficiency_1e-9_per_cm_per_sr": null, "total_efficiency_1e-9_per_cm_per_sr": null, "lines": [{"frequency_cm-1": 15, "symmetry": "Eg", "kinetic_energy_and_motion": "Bi 72%, Se 28%"}, {"frequency_cm-1": 23, "symmetry": "A1g", "kinetic_energy_and_motion": "Bi 64%, Se 35%"}, {"frequency_cm-1": 40, "symmetry": "Eg", "kinetic_energy_and_motion": "Bi 84%, Se 16%"}, {"frequency_cm-1": 71, "symmetry": "A1g", "kinetic_energy_and_motion": "Bi 68%, Se 32%"}, {"frequency_cm-1": 88, "symmetry": "Eg", "kinetic_energy_and_motion": "Se 76%, Bi 24%; stretches Bi–Se"}, {"frequency_cm-1": 134, "symmetry": "Eg", "kinetic_energy_and_motion": "Se 85%; stretches Bi–Se"}, {"frequency_cm-1": 138, "symmetry": "Eg", "kinetic_energy_and_motion": "Se 95%; stretches Bi–Se"}, {"frequency_cm-1": 158, "symmetry": "A1g", "kinetic_energy_and_motion": "Se 100%; stretches Bi–Se"}, {"frequency_cm-1": 164, "symmetry": "Eg", "kinetic_energy_and_motion": "Sb 100%; stretches Sb–Sb"}, {"frequency_cm-1": 176, "symmetry": "A1g", "kinetic_energy_and_motion": "Se 65%, Bi 35%; stretches Bi–Se"}, {"frequency_cm-1": 179, "symmetry": "A1g", "kinetic_energy_and_motion": "Se 68%, Bi 32%; stretches Bi–Se"}, {"frequency_cm-1": 195, "symmetry": "A1g", "kinetic_energy_and_motion": "Sb 100%; stretches Sb–Sb"}], "optical_modes_by_where_symmetry_allows_them": {"Raman": "6A1g + 6Eg", "infrared": "5A2u + 5Eu"}}, "structure": {"cell": {"a": 4.172, "c": 23.536}, "sites": [["Bi", "2c", 0, 0, 0.1242], ["Bi", "2d", "1/3", "2/3", 0.2867], ["Sb", "2d", "1/3", "2/3", 0.5334], ["Se", "2c", 0, 0, 0.3527], ["Se", "2d", "1/3", "2/3", 0.059], ["Se", "2d", "1/3", "2/3", 0.794]], "relaxed_in": "r²SCAN+rVV10", "starting_structure": "a calculated one, made by putting other elements into a structure from the Materials Project or the Crystallography Open Database and relaxing it with the learned potential PET-OMat"}, "ground_state": {"method": "r²SCAN+rVV10", "program": "dft", "energy_above_hull_meV_per_atom": 5, "magnetic_order": "none"}, "notes_on_the_results": {"notes": ["In r²SCAN+rVV10 the crystal has no gap, so any laser would be in resonance.", "The lowest frequency is too near zero to tell whether the crystal would distort, since for such a vibration a real one under 20 cm⁻¹ can't be told from an imaginary one.", "A separate calculation of its harmonic spectrum, by frozen waves, found no imaginary mode at its own wavevectors.", "The remaining notes are on the crystal's structure and ground state.", "Spin–orbit coupling takes the ground state's density of states at the Fermi level from 0.04 to 0.10 per eV per atom."]}, "run_times": {"this_property": ["r²SCAN+rVV10 finite-difference Γ-point phonons with their ground state (12 atoms, 288 k-points): 9.0 min on 16 vCPUs (AMD EPYC)."]}}